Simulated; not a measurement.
{"formula": "FrHg3F7", "space_group": "C2/m", "property": "refractive index and optical absorption", "method": {"name": "r²SCAN by independent particles, moved to HSE06's gap, without excitons, local fields, phonons or spin–orbit coupling", "program": "dft", "known_error": "In our tests on 54 crystals with direct gaps over 1.2 eV, it missed the refractive index measured below the gap by 3% on average, while Abbe numbers were about a quarter too high, and absorption near the edge was often only half the measured."}, "notes": ["If p, d or f levels of Hg form a band edge, spin–orbit coupling mixes them, which can brighten a weak or forbidden transition, though not one that parity forbids, and can shrink the spread between polarisations.", "The onsets share the error of HSE06's gap. In our tests on 150 semiconductors to which it gave 1 to 4 eV, HSE06 missed the measured gap by 0.3 eV on average, and was up to about 1 eV too narrow in ionic ones.", "The remaining notes are on the crystal's structure and ground state.", "Nearly all the compounds of Fr from which the hull is built are copies of like elements' compounds, so a missing competing phase is likelier than usual.", "The gap of a halide in r²SCAN is typically 25 to 35% too narrow, by our tests.", "With spin–orbit coupling a gap in r²SCAN is usually too narrow, so it needn't be nearer the real one than the gap without."], "caution": "Some of these results are doubtful; see the notes after them.", "values": {"refractive_index_at_long_wavelengths": 1.75, "electronic_permittivity": 3.05, "refractive_index_at_589_nm": 1.78, "refractive_index_at_589_nm_by_polarisation": {"at 36° from a": 1.76, "at 19° from c": 1.79, "along b": 1.8}, "birefringence_at_long_wavelengths": 0.031, "birefringence_at_589_nm": 0.039, "abbe_number": 26, "onset_of_direct_absorption_at_1_per_μm_eV": 3.47, "onset_above_band_gap_eV": 0.55, "onset_of_direct_absorption_at_10_per_μm_eV": 4.8, "direct_absorption_at_589_nm_per_μm": 0, "efficiency_of_an_ideal_solar_cell_0.5_μm_thick_by_direct_absorption_percent": 1.8}, "structure": {"cell": {"a": 7.452, "b": 8.507, "c": 6.143, "beta": 106.3}, "sites": [["Fr", "2a", 0, 0, 0], ["Hg", "2b", 0, 0.5, 0], ["Hg", "4h", 0, 0.265, 0.5], ["F", "2c", 0, 0, 0.5], ["F", "4i", 0.3856, 0, 0.2865], ["F", "8j", 0.1791, 0.2995, 0.2521]], "relaxed_in": "r²SCAN", "starting_structure": "a guess, made by putting other elements into another crystal's structure, with its cell estimated from like compounds, by learned potentials and a fit to DFT's volumes"}, "ground_state": {"method": "r²SCAN", "program": "dft", "energy_above_hull_meV_per_atom": 61, "magnetic_order": "none"}, "notes_on_the_results": {"notes": ["Every transition is moved up by 1.23 eV, which makes the least direct gap 3.11 eV, as in HSE06. The band gap in HSE06 is 2.92 eV, and without phonons nothing is absorbed between the two.", "The transition across r²SCAN's least direct gap, at Γ, is weak: its Kane energy 2|p|²/m is 0.09 eV, as a mean over polarisations. The first transition at that point whose mean Kane energy is 1 eV or more lies 1.96 eV higher.", "Direct absorption that is under 1 per μm, but can still matter in a thick piece, begins at the least direct gap of 3.11 eV.", "Some polarisation reaches 1 per μm at 3.16 eV, and at 4.00 eV all of them do, a spread of 0.84 eV. The first polarisation lies along b and the last at 25° from a, 90° apart.", "Up to 10 eV, the mean ε₂, smoothed by 0.1 eV, has a peak of 1.9 at 6.5 eV.", "Sunlight (AM1.5G) offers 2.3 mA/cm² above the band gap of 2.92 eV, of which a film 500 nm thick on a mirror, with no reflection at its front, absorbs 0.8 by direct transitions. With only the radiative loss of a perfect absorber with that gap, a film's efficiency would be 1.8%.", "Spin–orbit coupling, which is left out, narrows the least direct gap by 0.10 eV, and may move the onsets by as much."]}, "run_times": {"this_property": ["HSE06 single point with band energies (11 atoms, 48 k-points, bands at 3 k-points): 20 s on 16 vCPUs (Intel Xeon).", "r²SCAN single point with independent-particle optics, 2 runs (11 atoms, 100 k-points): 31 s (1 k-point for the optics, 18 empty bands) and 5.5 min (39 empty bands, k·p interpolation between the k-points) on 4 vCPUs (Intel Xeon).", "Together these used 29 vCPU-minutes."]}}